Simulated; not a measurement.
{"formula": "Sr3LaMn2Ti2O12", "space_group": "P1", "property": "band gap", "method": {"name": "HSE06, without phonons or spin–orbit coupling", "program": "dft", "known_error": "In our tests on 44 magnetic insulators of 3d metals, HSE06 missed the measured gap, mostly an edge of absorption, by 0.7 eV on average, and was usually too wide."}, "notes": ["Whether the gap is direct is judged in the zone of the magnetic cell, which is twice as large as the crystal's primitive cell and folds its bands.", "The remaining notes are on the crystal's structure and ground state.", "r²SCAN+U can choose the wrong magnetic order, or give one to a crystal that really has none."], "caution": "The crystal's structure or ground state is in some doubt; see the notes after the results.", "structure": {"cell": {"a": 5.432, "b": 5.53, "c": 9.45, "alpha": 74.76, "beta": 73.45, "gamma": 60.73}, "sites": [["Sr", "1a", 0, 0, 0], ["Sr", "1a", 0.2491, 0.2543, 0.2511], ["Sr", "1a", 0.7498, 0.7519, 0.7455], ["La", "1a", 0.4994, 0.5058, 0.4966], ["Mn", "1a", 0.1235, 0.1271, 0.6229], ["Mn", "1a", 0.8724, 0.8827, 0.3745], ["Ti", "1a", 0.3743, 0.3755, 0.871], ["Ti", "1a", 0.6243, 0.6287, 0.1221], ["O", "1a", 0.014, 0.5139, 0.014], ["O", "1a", 0.0572, 0.9756, 0.4846], ["O", "1a", 0.2043, 0.2622, 0.7608], ["O", "1a", 0.2313, 0.7418, 0.2407], ["O", "1a", 0.2707, 0.7248, 0.7478], ["O", "1a", 0.5017, 0.9928, 0.9986], ["O", "1a", 0.5138, 0.0403, 0.5105], ["O", "1a", 0.5438, 0.477, 0.9903], ["O", "1a", 0.7013, 0.7793, 0.2677], ["O", "1a", 0.7381, 0.23, 0.7297], ["O", "1a", 0.749, 0.2656, 0.2568], ["O", "1a", 0.9784, 0.5251, 0.4941]], "relaxed_in": "r²SCAN+U (U = 1.7 eV on Mn and 1.4 eV on Ti)", "starting_structure": "a calculated one from the Materials Project"}, "values": {"band_gap_eV": 2.18, "gap_type": "direct", "least_direct_gap_eV": 2.18, "sizes_of_the_largest_moments_within_atomic_spheres_μB": {"Mn": 3.2}}, "ground_state": {"method": "r²SCAN+U", "program": "dft", "energy_above_hull_meV_per_atom": 10, "band_gap_eV": 1.08, "magnetic_order": "antiferromagnetic"}, "notes_on_the_results": {"notes": ["The remaining notes are on the crystal's structure and ground state.", "The crystal's relaxation began in space group Cm with 20 atoms in the primitive cell, and didn't keep that symmetry.", "The pattern of the opposed spins is in doubt, since the order that was lowest in rougher runs seems to lack a change of structure by which the ground state gained."]}, "run_times": {"this_property": ["HSE06 single point with band energies (40 atoms, 16 k-points, bands at 4 k-points, spin-polarised): 2.1 min on 16 vCPUs (AMD EPYC)."]}}